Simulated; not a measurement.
{"formula": "C5H8N6OS2", "space_group": "P-1", "property": "spin–orbit splittings at the band edges", "method": {"name": "r²SCAN with spin–orbit coupling", "program": "dft", "known_error": "In our tests on 11 semiconductors with no atom heavier than tellurium, r²SCAN's split-off energies were typically 5% under the measured ones (in Carrier and Wei, arXiv:cond-mat/0403409), while its gaps are usually too narrow, and its spin splittings have had only one test against measurement (Sakano et al., arXiv:1205.3005)."}, "notes": ["The bands, and so the gap, were made self-consistent with spin–orbit coupling, with no atom moved.", "The crystal has an inversion, which with time reversal keeps every level twofold, so no band's spins are split.", "Coordinates of k are in the reciprocal axes of the conventional cell.", "The remaining notes are on the crystal's structure and ground state.", "In a crystal of molecules, the gap in r²SCAN+rVV10 was typically 35 to 45% narrower than by G₀W₀ in our tests."], "values": {"r²SCAN_gap_without_the_coupling_eV": 2.28, "r²SCAN_gap_with_the_coupling_eV": 2.28, "valence_top_at": "near k = (0.21, 0.29, 0.33)", "conduction_bottom_at": "Γ", "valence_spin_splitting_meV": 0, "valence_spin_splitting_coefficient_α_eV_Å": 0, "conduction_spin_splitting_meV": 0, "conduction_spin_splitting_coefficient_α_eV_Å": 0}, "structure": {"cell": {"a": 4.608, "b": 7.055, "c": 14.679, "alpha": 97.95, "beta": 91.83, "gamma": 98.35}, "sites": [["C", "2i", 0.0157, 0.2695, 0.1469], ["C", "2i", 0.2139, 0.8061, 0.3082], ["C", "2i", 0.2331, 0.9832, 0.1674], ["C", "2i", 0.3113, 0.8328, 0.2167], ["C", "2i", 0.4295, 0.7221, 0.5148], ["H", "2i", -0.0175, 0.1074, 0.2606], ["H", "2i", 0.0656, 0.7867, 0.9238], ["H", "2i", 0.073, 0.549, 0.4382], ["H", "2i", 0.1468, 0.6515, 0.8192], ["H", "2i", 0.2206, 0.3688, 0.145], ["H", "2i", 0.1837, 0.1196, 0.437], ["H", "2i", 0.2289, 0.161, 0.5571], ["H", "2i", 0.4818, 0.5949, 0.321], ["O", "2i", 0.0233, 0.8954, 0.3434], ["N", "2i", 0.058, 0.112, 0.1969], ["N", "2i", 0.2581, 0.6499, 0.438], ["N", "2i", 0.3105, 0.1774, 0.4945], ["N", "2i", 0.347, 0.6829, 0.3526], ["N", "2i", 0.3551, 0.9803, 0.0859], ["N", "2i", 0.4839, 0.7219, 0.1711], ["S", "2i", 0.3027, 0.6835, 0.6195], ["S", "2i", 0.4557, 0.1995, 0.926]], "relaxed_in": "r²SCAN+rVV10", "starting_structure": "a measured one from the Crystallography Open Database"}, "ground_state": {"method": "r²SCAN+rVV10", "program": "dft", "energy_above_hull_meV_per_atom": 181, "magnetic_order": "none"}, "notes_on_the_results": {"notes": ["Without the coupling, neither edge is a threefold level that lies clear of the other bands, so no split-off energy is given.", "The remaining notes are on the crystal's structure and ground state.", "Its volume ends 6% smaller than in the measured structure from which it began. The calculation leaves out thermal and zero-point expansion."]}, "run_times": {"this_property": ["r²SCAN single point, 2 runs (44 atoms): 7 s (24 k-points) and 19 s (96 k-points) on 16 vCPUs (AMD EPYC).", "r²SCAN single point with band energies, 3 runs (44 atoms, 24 k-points): from 11 s (bands at 15 k-points) to 27 s (bands at 102 k-points) on 16 vCPUs, summing to 50 s.", "r²SCAN+SOC single point with band energies (44 atoms, 24 k-points, with a search for the band edges over many further k-points): 18 s on 16 vCPUs (Intel Xeon).", "Together these used 25 vCPU-minutes."]}}